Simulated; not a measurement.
{"formula": "AsTe2", "space_group": "P-3m1", "property": "plasma frequency and Fermi velocity", "method": {"name": "r²SCAN+rVV10", "program": "The DFT code and BoltzTraP2 26.3.1", "known_error": "In our tests on 28 metals, its plasma frequencies missed the measured ones by 13% in the median and were mostly too high, most of all in the magnets Fe and FeSn, at 1.7 and 2.6 times the measured."}, "notes": ["BoltzTraP2 interpolated the bands from 2128 irreducible k-points. The sums over the Fermi surface are at 300 K, without spin–orbit coupling. The plasma frequency is Drude's, unscreened. All electrons are taken to have one mean free path λ, which isn't calculated. Correlations that make electrons heavier are left out."], "values": {"plasma_frequency_eV": 9.22, "rms_fermi_velocity_1e5_m_per_s": 12.7, "resistivity_times_mean_free_path_1e-16_ohm_m2": 7.6, "lowest_plasma_frequency_eV": 8.8, "highest_plasma_frequency_eV": 10.0, "resistivity_times_mean_free_path_along_best_axis_1e-16_ohm_m2": 6.72, "resistivity_times_mean_free_path_along_worst_axis_1e-16_ohm_m2": 8.13}, "structure": {"cell": {"a": 4.197, "c": 5.42}, "sites": [["As", "1a", 0, 0, 0], ["Te", "2d", "1/3", "2/3", 0.3025]], "relaxed_in": "r²SCAN+rVV10", "starting_structure": "a calculated one from the Alexandria database"}, "ground_state": {"method": "r²SCAN+rVV10", "program": "dft", "energy_above_hull_meV_per_atom": 86, "magnetic_order": "none"}, "notes_on_the_results": {"notes": ["The plasma frequency is 8.80 eV in the ab plane and 10.00 along c, with a root mean square of 9.22. On their own k-mesh, these sums have 0.55 states per eV and atom at the Fermi level.", "The resistivity times λ is 8.13 × 10⁻¹⁶ Ω m² in the ab plane and 6.72 along c, with a harmonic mean of 7.60.", "The remaining notes are on the crystal's structure and ground state.", "Another structure of this formula, one built by analogy with a form of AsS₂, in space group P2_1, whose strongest bonds, judged by their lengths, form chains, lies 38 meV per atom below the crystal."]}, "run_times": {"this_property": ["r²SCAN+rVV10 single point with band energies, 5 runs (3 atoms, 800 k-points): from 10 s (bands at 101 k-points) to 13 s (bands at 320 k-points) on 4 vCPUs (AMD EPYC), summing to 59 s.", "r²SCAN+rVV10 single point with band energies, 2 runs (3 atoms, 800 k-points): 7 s (bands at 724 k-points) and 12 s (bands at 2,128 k-points) on 16 vCPUs (AMD EPYC).", "BoltzTraP2, band interpolation and Boltzmann transport, 4 runs (3 atoms): from 9 s (4 bands, 101 irreducible k-points) to 32 s (6 bands, 2,128 irreducible k-points) on 4 vCPUs (Intel Xeon), summing to 66 s.", "Together these used 13 vCPU-minutes."]}}